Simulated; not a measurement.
{"formula": "Zn(AsF6)2", "space_group": "P-1", "property": "lattice thermal conductivity", "of": {"temperature_K": 600}, "method": {"name": "the phonons' Boltzmann equation with three-phonon, four-phonon and isotope scattering, and wave-like tunnelling between branches, on forces from r²SCAN+rVV10", "program": "The DFT code, phono3py 4.13 and FourPhonon 1.3, with our own scripts for the force constants", "known_error": "In our tests near 300 K, some in PBEsol, crystals that were too anharmonic for this method or had imaginary modes came out at 0.3 to 4 times the measured value."}, "notes": ["The crystal is taken as perfectly ordered, and any mixing of its elements on one kind of site, as in a solid solution, would usually lower the conductivity, and greatly if their masses differ widely.", "An element's sites are numbered in the order in which the structure lists them.", "Wavevectors q are in the reciprocal axes of the conventional cell.", "The remaining notes are on the crystal's structure and ground state.", "The gap of a halide in r²SCAN+rVV10 is typically 25 to 35% too narrow, by our tests."], "caution": "Some of these results are doubtful; see the notes after them.", "values": {"conductivity_W_per_m_K": null}, "structure": {"cell": {"a": 4.804, "b": 5.192, "c": 8.325, "alpha": 74.56, "beta": 89.83, "gamma": 62.46}, "sites": [["Zn", "1a", 0, 0, 0], ["As", "2i", 0.2598, 0.5072, 0.7388], ["F", "2i", 0.0206, 0.2723, 0.4304], ["F", "2i", 0.0051, 0.7221, 0.8674], ["F", "2i", 0.0758, 0.2701, 0.7987], ["F", "2i", 0.437, 0.7295, 0.7132], ["F", "2i", 0.4753, 0.7338, 0.0648], ["F", "2i", 0.4846, 0.736, 0.3586]], "relaxed_in": "r²SCAN+rVV10", "starting_structure": "a guess, made by putting other elements into another crystal's structure, and relaxing or resizing it with learned potentials"}, "ground_state": {"method": "r²SCAN+rVV10", "program": "dft", "energy_above_hull_meV_per_atom": 0, "magnetic_order": "none"}, "notes_on_the_results": {"notes": ["The conductivity isn't settled, since at 600 K the calculated widths of its phonons are on average 8.4% of their frequencies, and we trust this perturbation theory only up to 8%. Without four-phonon scattering, whose calculated rates are unsure once they are so high, the mean width would be 4.6%. The fitted force constants give no imaginary phonon.", "Much of the heat would pass by tunnelling between modes, which this method overestimates in a crystal of weakly bound layers, chains or molecules. The solution itself came to 0.93 W/(m K), as a mean over directions. That and the figures below may be far off, and count as no values. In our tests, crystals that were too anharmonic mostly came out at 0.4 to 0.9 times their measured conductivities, but CuI at 4 times. The force constants were fitted to the forces in 142 randomly displaced supercells, with Born charges found by perturbation theory with r²SCAN.", "By direction, the solution came to 0.98 W/(m K) along a, 1.14 along b and 0.69 along c, and its principal values are 0.65, 0.98 and 1.17. The lowest lies 2° from the normal to a and b. The lowest isn't settled, since much of it is tunnelling between modes, which this method overestimates across weakly bound layers or chains.", "The heat capacity is 3.28 MJ/(m³ K). In displacements as large as classical thermal motion's, the cubic forces are 21% of the harmonic ones. The strongest bonds set that figure, which says little of a loosely held atom. Over all the modes, most of which carry little heat, the phonons' widths are on average 8.4% of their frequencies, and would be 4.6% without four-phonon scattering. Four-phonon collisions make 30% of the scattering of those that carry the heat.", "Half of the heat is carried by phonons below 45 cm⁻¹, and nine tenths below 341, in a spectrum that reaches 787 and whose widest gap runs from 646 to 728. Half is carried by free paths of over 4.2 nm, in modes that hold 0.90% of the heat capacity. Half is carried by phonons that are faster than 1.9 km/s, and half by those that live longer than 2.0 ps. These medians follow whichever modes still carry the heat, so more scattering can raise them.", "By frequency, in steps of 100 cm⁻¹ from zero, the shares of the heat are 83, 5, 2, 3, 1 and 2%, with 4% above 600. By branch, counted from the lowest at each wavevector, the first 6 carry 24, 28, 27, 2, 1 and 1%, and the other 39 together 17%.", "These are the 8 modes with the largest shares of the heat on this mesh of 495 wavevectors, each with its number of equivalent wavevectors, its frequency, speed and lifetime, and their joint share: branch 3 at q = (0, 1/9, 0), ×2, 36 cm⁻¹, 4.0 km/s, 6.6 ps, 3.5%; branch 3 at q = (1/11, 1/9, 0), ×2, 31 cm⁻¹, 3.8 km/s, 5.1 ps, 2.4%; branch 3 at q = (1/11, 0, 0), ×2, 27 cm⁻¹, 3.7 km/s, 5.5 ps, 2.3%; branch 2 at q = (1/11, 0, 0), ×2, 15 cm⁻¹, 2.1 km/s, 12 ps, 1.6%; branch 1 at q = (1/11, 1/9, 0), ×2, 16 cm⁻¹, 2.2 km/s, 9.5 ps, 1.5%; branch 3 at q = (0, 1/9, 1/5), ×2, 38 cm⁻¹, 3.8 km/s, 2.9 ps, 1.5%; branch 2 at q = (0, 1/9, 0), ×2, 20 cm⁻¹, 2.3 km/s, 7.3 ps, 1.2%; branch 2 at q = (1/11, 1/9, 0), ×2, 18 cm⁻¹, 2.4 km/s, 6.4 ps, 1.2%. The modes nearest Γ also stand for the longer waves that the mesh misses, so their shares, and those of the lowest frequencies, depend on the mesh. The four-phonon rates are sampled at random, so the lifetime and share of a mode that is scattered mostly that way can be far off.", "It would be 34% higher without four-phonon scattering, the same with one isotope of each element, and the same by relaxation times. Tunnelling between modes gives 46% of it, or 0.43 W/(m K), which is left out of the shares of the heat above. Our own correction for the longest sound waves, which phono3py's mesh samples poorly, gives 7% of the conductivity. In grains of 100 nm, whose walls scatter every phonon, it is 0.89 W/(m K), or 96% as much. That includes 0.43 W/(m K) of tunnelling, which was calculated again with the walls' scattering added to the modes' widths. Of the heat in those grains, tunnelling aside, half is carried below 47 cm⁻¹ and nine tenths below 357, and the lowest three branches carry 77%. Tunnelling isn't calculated again for the mean values without four-phonon scattering and with one isotope of each element, but is held at 0.43 W/(m K).", "By the fitted force constants, the lowest optical mode at Γ is 79 cm⁻¹, with 65% of its kinetic energy on F (17% on F1 and 17% on F4) and 35% on As; and the lowest mode of the waves that double the cell, at q = (0, 0, 1/2), is 27 cm⁻¹, with 50% of its kinetic energy on F (10% on F5), 33% on As and 17% on Zn. Under 40 cm⁻¹ the fit can be off by tens of cm⁻¹, and can hide a weak instability. A mode can be low because its atoms are heavy, so these shares needn't show which atom is held most loosely.", "At 600 K its phonons are strongly damped. Heat then also shifts their frequencies, which is left out, and can change the value by a third or more.", "A separate calculation of its harmonic spectrum, by frozen waves, found no imaginary mode at its own wavevectors."]}, "run_times": {"this_property": ["Drawing of randomly displaced supercells: 3 s on 4 vCPUs (AMD EPYC).", "r²SCAN+rVV10 single point, 134 runs: from 4 s (45 atoms, 2×2×2 k-mesh) to 14 s (75 atoms, 2×2×2 k-mesh) on 16 vCPUs (AMD EPYC), summing to 19 min.", "r²SCAN+rVV10 single point, 12 runs (45 atoms, 6 k-points): 13 to 17 s each on 4 vCPUs (AMD EPYC), summing to 3.0 min.", "r²SCAN DFPT permittivity and Born charges with their ground state (15 atoms, 60 k-points, further k-points of its own for the field's response): 21 s on 16 vCPUs (AMD EPYC).", "phono3py and FourPhonon, phonon Boltzmann transport with three-phonon scattering and randomly sampled four-phonon processes, after a fit of force constants to given forces (15 atoms, 495 three-phonon q-points): 10 min on 16 vCPUs (AMD EPYC).", "Together these used 8.2 vCPU-hours."]}}